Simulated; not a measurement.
{"formula": "Sr2BiAlTe5", "space_group": "Cmc2_1", "property": "Bader charges", "method": {"name": "r²SCAN+rVV10, with Bader's analysis of the density", "program": "our DFT code", "known_error": "In our tests on over 100 crystals, our DFT code's and VASP's mean charges of an element differed by 0.01 e in the median, and by about 0.3 e at most, in perchlorates, where our DFT code's match a calculation with all the electrons."}, "notes": ["Sites are numbered by element in the order of the structure's list, and are given only where an element's atoms differ by 0.05 e or more.", "A Bader charge is not an oxidation state: in a salt it's usually smaller, and in an alloy it also counts how the atoms share the space.", "Our own script averages the atoms' charges, and gives any maximum of the density on a bond between two like atoms of a non-metal or metalloid to those atoms.", "The values leave out spin–orbit coupling.", "The remaining notes are on the crystal's structure and ground state.", "Without spin–orbit coupling, the gap in r²SCAN+rVV10 of a compound of Pb, Bi or Po can be far wider than the real one, as it is in PbTe and Bi₂Te₃.", "With spin–orbit coupling a gap in r²SCAN+rVV10 is usually too narrow, so it needn't be nearer the real one than the gap without."], "values": {"mean_charges_e": {"Sr": 1.5, "Bi": 0.84, "Al": 1.95, "Te": -1.16}, "charges_of_unlike_sites_e": {"Te1": -1.25, "Te2": -0.91, "Te3": -1.12, "Te4": -1.1, "Te5": -1.41}, "mean_basin_volumes_Å3": {"Sr": 20.9, "Bi": 26.3, "Al": 8.6, "Te": 45.1}}, "structure": {"cell": {"a": 4.393, "b": 19.817, "c": 13.879}, "sites": [["Sr", "4a", 0, 0.1132, 0], ["Sr", "4a", 0, 0.1248, 0.356], ["Bi", "4a", 0, 0.2058, 0.6531], ["Al", "4a", 0, 0.4417, 0.2587], ["Te", "4a", 0, 0.0371, 0.6514], ["Te", "4a", 0, 0.2856, 0.9996], ["Te", "4a", 0, 0.3151, 0.3192], ["Te", "4a", 0, 0.3555, 0.6765], ["Te", "4a", 0, 0.4943, 0.9198]], "relaxed_in": "r²SCAN+rVV10", "starting_structure": "a calculated one from the Alexandria database"}, "ground_state": {"method": "r²SCAN+rVV10", "program": "our DFT code", "energy_above_hull_meV_per_atom": 17, "magnetic_order": "none"}, "run_times": {"this_property": ["Our DFT code, r²SCAN+rVV10 single point with Bader charges (18 atoms, 80 k-points): 36 s on 16 vCPUs (AMD EPYC)."]}}